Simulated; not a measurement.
{"formula": "LaLuO3", "space_group": "Pnma", "property": "self-trapping of a carrier as a small polaron", "of": {"carrier": "hole"}, "method": {"name": "r²SCAN supercell at one k-point, searched from several distortions in PBEsol, with the carrier's self-interaction avoided by taking its energy from an orbital of the distorted, neutral cell and its forces from a run with a twentieth of it, and corrected for the cell's size", "program": "VASP 6.6.1, with our DFT code for the permittivities, and pydefect 0.10.1 for the correction", "known_error": "In 34 cases in oxides and halides, of which only three were free holes, it agreed with measurement on whether a carrier traps itself."}, "notes": ["The supercell has 80 atoms, and its images lie 11.6 Å apart. In that cell, at one mean-value k-point, away from Γ, VASP relaxed five starting distortions with PBEsol, and then with r²SCAN the two lowest that stayed localised. In r²SCAN, at that k-point, the undistorted cell's highest filled orbital is 59% on O and 38% on Lu, counting only what lies within spheres about the atoms. The hole's level is the energy of the highest filled orbital of the distorted, neutral cell.", "The remaining notes are on the crystal's structure and ground state.", "The gap in r²SCAN is typically 20 to 30% too narrow, by our tests."], "structure": {"cell": {"a": 6.009, "b": 8.373, "c": 5.818}, "sites": [["La", "4c", 0.0491, 0.25, 0.4856], ["Lu", "4a", 0, 0, 0], ["O", "4c", 0.4498, 0.25, 0.62], ["O", "8d", 0.1963, 0.5637, 0.6947]], "relaxed_in": "r²SCAN", "starting_structure": "a calculated one from the Materials Project"}, "values": {"trapping_energy_eV": null}, "ground_state": {"method": "r²SCAN", "program": "our DFT code", "energy_above_hull_meV_per_atom": 0, "magnetic_order": "none"}, "notes_on_the_results": {"notes": ["Self-trapping energy: not settled, since r²SCAN puts Lu's 4f levels so high that they make much of the valence-band top, from which the hole's energy is counted.", "In the lowest state whose relaxation finished in r²SCAN, the hole traps itself and gains 0.30 eV over a free one at the valence-band top, and its level lies 0.88 eV above that edge. These numbers, and the structure below, are only for information and may be wrong.", "35% of its orbital is on one Lu, with 30% in all on two O nearby. The Lu's 6 bonds to O, of 2.20 to 2.23 Å, shorten by between 0.02 and 0.06 Å.", "These energies already include pydefect's correction for the cell's small size, mostly for the ions' polarisation beyond it. It lowers the hole's energy by 0.33 eV and deepens its level by 0.65 eV, but those parts depend on the supercell. The correction uses a high-frequency permittivity of 4.2 to 4.5 by axis, and a static permittivity of 27 to 39 by axis."]}, "run_times": {"this_property": ["Our DFT code, r²SCAN single point (20 atoms, 36 k-points): 9 s on 4 vCPUs (Intel Xeon 6975P-C).", "Our DFT code, r²SCAN DFPT Γ-point phonons, permittivity and Born charges with their ground state (20 atoms, 36 k-points, further k-points of its own for the field's response): 2.8 min on 4 vCPUs (Intel Xeon 6975P-C).", "pydefect, finite-size charge corrections, 7 runs: 2 to 4 s each on 4 vCPUs (Intel Xeon), summing to 20 s."]}}